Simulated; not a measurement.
{"formula": "Co3N", "space_group": "P6_322", "property": "lattice thermal conductivity", "of": {"temperature_K": 300}, "method": {"name": "the phonons' Boltzmann equation with three-phonon, four-phonon and isotope scattering but none by electrons or spins, and wave-like tunnelling between branches, on forces from r²SCAN", "program": "The DFT code, phono3py 4.13 and FourPhonon 1.3, with our own scripts for the force constants", "known_error": "In our test on six metals, against the lattice's part in published calculations that have the electrons' scattering, three came within 15% and three were about 2 to 4 times too high, and four carbides and nitrides that we checked for their high values were 4 to 9 times too high."}, "notes": ["The conductivity is a mean over directions, for the perfect lattice as it is at 0 K, whether or not that survives to this temperature.", "The force constants were fitted to the forces in 54 randomly displaced supercells, without the long-range forces of Born charges, which need a gap.", "In r²SCAN the crystal has no gap, or one of under 0.1 eV. Heat that electrons carry, which is most of a good metal's, is left out, and so is their scattering of phonons. In our test, InAs, InSb and black phosphorus, whose calculated gaps are under 0.1 eV, came within 13% of their measured conductivities. Cu, TiC and θ-TaN came within 15% of the lattice's part in published calculations that have that scattering, but W was 4 times as high. Al was about 2 to 3.5 times as high as published even without it. TiN, HfN, TaC and NbC, which were checked for their high values, were 4 to 9 times as high as published lattice parts.", "The strongest bonds set the cubic forces' share, which says little of a loosely held atom.", "The carriers' medians are weighted by the heat that each mode carries, and that of the free path needn't be the product of the other two. These medians follow whichever modes still carry the heat, so more scattering can raise them.", "Branches are counted from the lowest at each wavevector.", "The phonons' mesh has 1,331 wavevectors, and a listed mode's share of the heat is that of all its equivalent wavevectors together. The modes nearest Γ also stand for the longer waves that the mesh misses, so their shares, and those of the lowest frequencies, depend on the mesh.", "Tunnelling between branches is in the conductivity, and is left out of the shares of the heat and of the medians.", "The grains' walls are taken to scatter every phonon. The values by axis within one grain have the bulk crystal's tunnelling.", "The heat capacity and the diffusivity too are the vibrations' alone.", "The supercells' electrons are smeared by 0.2 eV, which weakens any anomaly that comes from the Fermi surface.", "Wavevectors q are in the reciprocal axes of the conventional cell.", "The remaining notes are on the crystal's structure and ground state.", "r²SCAN can give a metal moments that are too large, or that the real one lacks, and can choose the wrong order.", "r²SCAN puts the magnetic metals Cr, Fe and Co too low in energy beside many of their compounds, so this crystal's energy above the hull may be too high."], "caution": "Some of these results are doubtful; see the notes after them.", "structure": {"cell": {"a": 4.538, "c": 4.339}, "sites": [["Co", "6g", 0.3263, 0, 0], ["N", "2c", "1/3", "2/3", 0.25]], "relaxed_in": "r²SCAN", "starting_structure": "a calculated one from the Materials Cloud three-dimensional crystals database, as copied in the data set Massive Atomic Diversity"}, "values": {"conductivity_W_per_m_K": 10, "conductivity_by_axis_W_per_m_K": {"a": 9.1, "b": 9.1, "c": 12}, "isotopically_pure_conductivity_W_per_m_K": 10, "conductivity_in_100_nm_grains_W_per_m_K": 7.7, "conductivity_by_axis_within_one_100_nm_grain_W_per_m_K": {"a": 7.0, "b": 7.0, "c": 9.3}, "frequency_below_which_heat_is_carried_in_100_nm_grains_cm-1": {"50%": 118, "90%": 212}, "percent_of_heat_by_the_lowest_three_branches_in_100_nm_grains": 67, "lattice_thermal_diffusivity_mm2_per_s": 2.8, "isochoric_heat_capacity_MJ_per_m3_K": 3.59, "heat_carriers": {"median_free_path_nm": 20, "median_speed_km_per_s": 2.6, "median_lifetime_ps": 8.9, "percent_of_heat_capacity_that_carries_half_the_heat": 2.7}, "frequency_below_which_heat_is_carried_cm-1": {"50%": 112, "90%": 199}, "percent_of_heat_by_frequency_cm-1": {"0 to 50": 11, "50 to 75": 12, "75 to 100": 18, "100 to 125": 21, "125 to 150": 16, "150 to 175": 8, "175 to 200": 5, "200 to 225": 4, "225 to 250": 2, "over 250": 4}, "percent_of_heat_by_branch": {"1": 19, "2": 21, "3": 33, "4": 5, "5": 2, "6": 2, "7 to 24": 19}, "modes_that_carry_the_most_heat": [{"branch": 3, "at": "q = (1/11, 0, 1/11)", "equivalent_wavevectors": 12, "frequency_cm-1": 66, "speed_km_per_s": 6.0, "lifetime_ps": 16, "percent_of_heat": 4.2}, {"branch": 3, "at": "q = (1/11, 0, 0)", "equivalent_wavevectors": 6, "frequency_cm-1": 49, "speed_km_per_s": 6.2, "lifetime_ps": 16, "percent_of_heat": 2.7}, {"branch": 3, "at": "q = (2/11, 1/11, 1/11)", "equivalent_wavevectors": 24, "frequency_cm-1": 125, "speed_km_per_s": 4.4, "lifetime_ps": 13, "percent_of_heat": 2.7}, {"branch": 3, "at": "q = (1/11, 1/11, 1/11)", "equivalent_wavevectors": 12, "frequency_cm-1": 93, "speed_km_per_s": 5.5, "lifetime_ps": 14, "percent_of_heat": 2.6}, {"branch": 3, "at": "q = (1/11, 0, 2/11)", "equivalent_wavevectors": 12, "frequency_cm-1": 96, "speed_km_per_s": 5.3, "lifetime_ps": 14, "percent_of_heat": 2.3}, {"branch": 3, "at": "q = (2/11, 0, 1/11)", "equivalent_wavevectors": 12, "frequency_cm-1": 103, "speed_km_per_s": 5.2, "lifetime_ps": 12, "percent_of_heat": 1.8}, {"branch": 3, "at": "q = (1/11, 1/11, 2/11)", "equivalent_wavevectors": 12, "frequency_cm-1": 114, "speed_km_per_s": 4.7, "lifetime_ps": 13, "percent_of_heat": 1.6}, {"branch": 3, "at": "q = (2/11, 1/11, 0)", "equivalent_wavevectors": 12, "frequency_cm-1": 120, "speed_km_per_s": 4.7, "lifetime_ps": 12, "percent_of_heat": 1.4}], "heat_capacity_weighted_anharmonic_linewidth_percent_of_frequency": 0.61, "cubic_forces_at_classical_thermal_displacements_percent_of_harmonic": 23, "four_phonon_percent_of_heat_carrying_phonons_scattering": 13, "tunnelling_percent_of_conductivity": 1}, "ground_state": {"method": "r²SCAN", "program": "dft", "energy_above_hull_meV_per_atom": 174, "magnetic_order": "antiferromagnetic"}, "notes_on_the_results": {"notes": ["The forces are those of the antiferromagnetic state that was calculated, at 0 K. Its spins then have less symmetry than the crystal, so the fit averages the force constants over their domains, and misses the harmonic forces by 9.7%. Heat that the spins carry is left out, and so is their scattering of phonons. That scattering would lower the lattice's part, above all where the spins are disordered.", "The conductivity would be 19% higher without four-phonon scattering, and 2% higher in the relaxation-time approximation.", "Our own correction for the longest sound waves, which phono3py's mesh samples poorly, gives 7% of the conductivity.", "By the fitted force constants, the lowest optical mode at Γ is 141 cm⁻¹, moving the atoms mostly perpendicular to c, with 97% of its kinetic energy on Co; and the lowest mode of the waves that double the cell, at A, is 102 cm⁻¹, moving the atoms mostly perpendicular to c, with 96% of its kinetic energy on Co.", "A separate calculation of its harmonic spectrum, by frozen waves, found no imaginary mode at its own wavevectors.", "The remaining notes are on the crystal's structure and ground state.", "In its magnetic order, a distortion shifts atoms by up to 0.03 Å, which is averaged out in the structure that is given."]}, "run_times": {"this_property": ["Drawing of randomly displaced supercells: 1 s on 4 vCPUs (AMD EPYC).", "r²SCAN single point, 58 runs (spin-polarised): from 95 s (48 atoms, 36 k-points) to 5.8 min (80 atoms, 64 k-points) on 16 vCPUs (AMD EPYC), summing to 3.5 h.", "phono3py and FourPhonon, phonon Boltzmann transport with three-phonon scattering and randomly sampled four-phonon processes, after a fit of force constants to given forces (8 atoms, 1,331 three-phonon q-points): 2.5 min on 16 vCPUs (AMD EPYC).", "Together these used 57 vCPU-hours."]}}